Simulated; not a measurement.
{"formula": "KAl2(PO4)2F·4H2O", "space_group": "Pba2", "property": "electronic permittivity and Born charges", "method": {"name": "HSE06 perturbation theory, with the ions held, on the structure from r²SCAN+rVV10", "program": "dft", "known_error": "In our tests of HSE06 on 19 crystals without moments, the electronic permittivity was typically 2% from the measured one, and at worst 35% too low, but no tested crystal was molecular or hydrogen-bonded."}, "notes": ["The indices and the reflectance, at normal incidence, hold well below the gap and above the vibrations, and the polarisability is by Clausius and Mossotti's relation. A single permittivity is a mean over directions, and the single index and the reflectance follow from the mean electronic permittivity. The principal indices are listed lowest first, and the birefringence is their spread.", "Tensors have x along a and y in the plane of a and b, and a Born tensor is that of the atom at its site's listed position, with a row for each direction of the field. An element's sites are numbered in the structure's order.", "The structure's stability wasn't tested in HSE06.", "The remaining notes are on the crystal's structure and ground state.", "The gap in r²SCAN+rVV10 is typically 20 to 30% too narrow, by our tests."], "structure": {"cell": {"a": 9.249, "b": 9.712, "c": 5.474}, "sites": [["K", "2a", 0, 0, 0.0011], ["Al", "4c", 0.1431, 0.3906, 0.0464], ["H", "4c", 0.0178, 0.729, 0.3637], ["H", "4c", 0.1468, 0.227, 0.4006], ["H", "4c", 0.2156, 0.8845, 0.4404], ["H", "4c", 0.2252, 0.5392, 0.4109], ["P", "4c", 0.1452, 0.6764, 0.7939], ["O", "4c", 0.0204, 0.324, 0.8133], ["O", "4c", 0.0725, 0.248, 0.2761], ["O", "4c", 0.1846, 0.7091, 0.5266], ["O", "4c", 0.2105, 0.536, 0.8614], ["O", "4c", 0.2021, 0.7864, 0.9693], ["O", "4c", 0.2369, 0.9585, 0.3227], ["F", "2b", 0, 0.5, 0.1803]], "relaxed_in": "r²SCAN+rVV10", "starting_structure": "a measured one from the Crystallography Open Database"}, "values": {"electronic_permittivity": 2.33, "refractive_index": 1.53, "principal_refractive_indices": [1.52, 1.528, 1.531], "birefringence": 0.011, "reflectance_below_the_gap": 0.043, "electronic_polarisability_Å3_per_formula_unit": 18.0, "electronic_permittivity_tensor": [[2.34, 0, 0], [0, 2.34, 0], [0, 0, 2.31]], "born_charges_e": [{"site": "K", "mean": 1.22, "tensor": [[1.37, -0.08, 0], [-0.04, 1.3, 0], [0, 0, 0.98]]}, {"site": "Al", "mean": 3.05, "tensor": [[3.07, -0.06, 0.24], [-0.14, 3.12, -0.12], [-0.06, -0.07, 2.98]]}, {"site": "H1", "mean": 0.64, "tensor": [[0.97, -0.09, 0.34], [-0.07, 0.35, -0.07], [0.41, -0.1, 0.59]]}, {"site": "H2", "mean": 0.67, "tensor": [[1.01, -0.17, 0.39], [-0.21, 0.42, -0.08], [0.47, -0.07, 0.59]]}, {"site": "H3", "mean": 0.64, "tensor": [[0.41, 0.21, -0.06], [0.17, 1.01, -0.29], [-0.08, -0.37, 0.48]]}, {"site": "H4", "mean": 0.63, "tensor": [[0.38, -0.12, -0.07], [-0.18, 1.0, 0.31], [-0.11, 0.38, 0.51]]}, {"site": "P", "mean": 3.4, "tensor": [[3.25, 0.39, -0.01], [0.17, 3.37, 0.03], [-0.16, -0.06, 3.57]]}, {"site": "O1", "mean": -1.61, "tensor": [[-2.35, -0.15, -0.4], [-0.16, -1.16, -0.13], [-0.35, -0.11, -1.33]]}, {"site": "O2", "mean": -1.19, "tensor": [[-1.45, 0.08, -0.06], [0.07, -0.97, 0.15], [0.05, 0.17, -1.14]]}, {"site": "O3", "mean": -1.78, "tensor": [[-1.56, -0.15, 0.25], [-0.13, -1.57, 0.22], [0.34, 0.26, -2.23]]}, {"site": "O4", "mean": -1.64, "tensor": [[-1.3, 0.12, -0.03], [0.24, -2.29, 0.52], [-0.03, 0.46, -1.33]]}, {"site": "O5", "mean": -1.71, "tensor": [[-1.63, -0.62, -0.38], [-0.61, -1.91, -0.6], [-0.36, -0.57, -1.59]]}, {"site": "O6", "mean": -1.17, "tensor": [[-0.92, -0.1, 0.13], [-0.12, -1.47, -0.04], [0.13, -0.1, -1.12]]}, {"site": "F", "mean": -1.08, "tensor": [[-1.18, 0.25, 0], [0.27, -1.11, 0], [0, 0, -0.97]]}]}, "measured": ["Measured: refractive index 1.53 (orthorhombic, at 589 nm, middle principal value).", "Measured: refractive index 1.528 (orthorhombic, at 589 nm, least principal value).", "Measured: refractive index 1.533 (orthorhombic, at 589 nm, greatest principal value)."], "ground_state": {"method": "r²SCAN+rVV10", "program": "dft", "energy_above_hull_meV_per_atom": 0, "magnetic_order": "none"}, "notes_on_the_results": {"notes": ["Light that passes straight through the layers has indices of 1.528 and 1.531, which differ by 0.003."]}, "run_times": {"this_property": ["HSE06 single point (52 atoms, 8 k-points): 21 s on 16 vCPUs (AMD EPYC).", "HSE06 DFPT permittivity and Born charges with their ground state (52 atoms, 8 k-points, further k-points of its own for the field's response): 98 s on 16 vCPUs (AMD EPYC).", "Together these used 32 vCPU-minutes."]}}